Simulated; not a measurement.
{"material": "amorphous SiO₂/largely crystalline HfO₂ with an oxide layer of 75% La and 25% P", "family": "dipole layers between amorphous silica and largely crystalline hafnia", "design": {"dopant": "La", "codopant": "P", "share": 25}, "added_cations_1e14_per_cm2": {"La": 5.44, "P": 1.81}, "method": "Learned potentials made this structure. NEP89 quenched the two films, and PET-MAD relaxed them, and then, with every mass set to 25 u, melted the middle of the stack at 5000 K, held it at 3200 K for 4.5 ps, cooled it to 1400 K in 9 ps and then to 100 K, and relaxed it. r²SCAN at 500 eV (PAW, Γ point, dipole correction) then relaxed it for up to 12 steps, towards 0.12 eV/Å. Atoms tagged 0 stayed where the potentials put them, and those tagged 2 moved as one body. The undoped stacks' and crystalline oxides' values were calculated beforehand in the DFT code, with the same PAW files. A threshold shift is the vacuum step of a blank, which is the same stack with a layer of HfO₂, less this stack's. In trials with P alone, no chain of bonds joined the silica to the hafnia in 3 of 16 cells. The shift of such a cell is that of two separate faces with the oxide between them, and not of a bonded gate stack.", "check_against_measurements": "This method missed its check: for six elements, differences between mean shifts were 0.32 V off, where 0.25 was allowed and predicting no change gives 0.44. That supports a large change's direction, and not its size. The other quantities are unchecked. No measured shift was compared for P.", "limits": "There is no silicon channel, gate metal or fixed charge, and the layer was put at the interface by hand. The potentials have no explicit long-range electrostatics. PET-MAD's energies favour large dipoles more than r²SCAN's do, so it probably exaggerates differences between layers. The slab's free faces can set its gap. The melt's height is fixed by an assumed volume for each oxide, which the added thickness mostly repeats.", "note": "This is one small glass. Its step scatters from glass to glass by 0.6 to 1.2 V, depending on the layer, so only the mean of many is a prediction. A state's shares are as the DFT code divides it among the atoms, and another division would give other shares.", "zero_of_the_shifts": "The blank only adds HfO₂ to HfO₂, which should shift nothing, yet its vacuum step lies 0.26 ± 0.05 V from that of the stack with no layer, for an unknown cause. So the zero of these shifts is unsure by about that much, and those from the blank were mostly more negative than the measured ones.", "threshold_shift_of_all_cells_V": {"mean": -0.515, "standard_error": 0.074, "cells": 128, "mean_from_the_stack_with_no_layer": -0.25}, "r2SCAN": {"vacuum_step_hafnia_less_silica_eV": -1.633, "slab_gap_eV": 3.758, "highest_filled_state_shares": {"Si": 0.03, "O": 0.92, "Hf": 0.0, "La": 0.05, "P": 0.0}, "lowest_empty_state_shares": {"Si": 0.0, "O": 0.41, "Hf": 0.47, "La": 0.12, "P": 0.0}, "threshold_shift_V": 0.392, "largest_force_left_eV_per_angstrom": 0.235, "dopants": {"La": {"effective_coordination_number": 4.8, "oxygen_bond_angstrom": 2.385, "share_of_its_oxygens_on_Si": 0.41, "share_of_its_oxygens_on_Hf": 0.52}, "P": {"effective_coordination_number": 3.95, "oxygen_bond_angstrom": 1.539, "share_of_its_oxygens_on_Si": 0.0, "share_of_its_oxygens_on_Hf": 0.75}}, "Si_O_Si_bridges": 43, "oxygens_on_one_Si": 11, "O_O_bonds": 0}, "structure_from_the_learned_potentials": {"cell_angstrom": [10.5, 10.5, 30.0], "elements": "Si Si O O O O Si Si O Si Si Si O O Si O O O O O Si Si Si O Si Si O O Si Si O Si O O O O O Si Si O O O O O O O O O O O Si O Si O O O Si O O O Si O O O O O O O O Si Si O O O O O Hf Hf Hf O O O Hf O O O O O Hf O Hf O Hf O O O O Hf O O Hf O Hf Hf Hf O O Hf Hf O Hf O O O O O Hf O O O O O Hf Hf Hf O Hf O Hf O O O O O O Hf O O O O O Hf O Hf La O P La La P O O O La La O O La O O O O O O O O", "tags": "1110111010001000001010101001111100010000111001100100101001011110011001011121111112121222212121211222122211121122221211122121211222111122222211211111111111111111111111", "positions_angstrom": [[8.532, 9.641, 13.766], [8.131, 1.056, 9.394], [1.961, 5.704, 9.769], [2.651, 1.291, 7.406], [3.432, 2.887, 14.08], [5.833, 6.926, 12.133], [3.082, 4.586, 10.067], [8.625, 1.405, 6.297], [5.728, 9.456, 11.93], [2.862, 2.906, 7.336], [1.826, 6.92, 8.689], [10.411, 3.842, 6.247], [2.58, 3.966, 11.535], [6.499, 3.457, 7.57], [7.624, 4.631, 7.614], [4.256, 3.054, 6.415], [7.015, 5.874, 6.79], [8.949, 10.359, 5.874], [7.764, 8.334, 13.147], [7.37, 8.236, 5.748], [10.299, 0.449, 11.683], [3.783, 0.12, 7.444], [9.611, 3.267, 12.754], [3.461, 9.398, 6.412], [6.762, 8.254, 11.85], [7.291, 8.768, 8.955], [8.755, 1.414, 7.94], [0.608, 7.564, 11.934], [7.79, 3.915, 10.453], [5.426, 5.44, 11.658], [7.42, 2.384, 9.999], [3.819, 3.396, 12.577], [2.096, 7.242, 5.543], [6.136, 8.044, 8.064], [7.091, 1.838, 5.81], [3.748, 1.717, 16.157], [9.135, 4.276, 7.16], [0.604, 6.722, 6.031], [6.324, 7.329, 6.601], [3.176, 3.6, 8.795], [1.182, 10.25, 11.174], [9.002, 9.578, 15.314], [6.714, 4.522, 11.481], [7.843, 4.937, 9.178], [9.776, 2.42, 5.665], [7.492, 8.079, 10.407], [1.457, 8.231, 9.539], [1.421, 3.504, 6.83], [3.222, 7.095, 7.866], [4.495, 4.891, 12.881], [3.409, 7.758, 6.388], [8.639, 8.682, 7.995], [7.375, 1.768, 14.441], [4.869, 7.239, 5.879], [3.047, 8.559, 11.729], [10.0, 7.893, 5.766], [8.78, 8.806, 6.347], [5.802, 2.149, 14.359], [7.026, 10.352, 9.202], [4.507, 5.338, 10.316], [4.361, 1.338, 14.574], [0.4, 9.521, 17.305], [9.164, 3.852, 11.284], [5.224, 0.85, 7.219], [3.758, 9.966, 8.905], [10.457, 1.902, 12.379], [3.645, 0.403, 13.454], [0.204, 5.249, 5.41], [0.657, 6.54, 7.648], [1.536, 8.596, 11.141], [5.748, 2.313, 6.698], [9.277, 0.559, 10.419], [2.278, 7.623, 14.528], [5.359, 4.517, 16.065], [7.868, 2.396, 24.585], [0.857, 2.448, 20.947], [4.62, 7.45, 20.506], [4.535, 0.739, 20.49], [4.521, 0.092, 17.233], [6.323, 9.015, 20.672], [6.385, 3.912, 18.871], [2.618, 5.901, 24.578], [0.022, 7.721, 20.461], [10.309, 2.399, 24.528], [3.579, 2.531, 20.709], [7.87, 5.895, 24.58], [2.611, 9.4, 24.582], [10.263, 7.652, 22.571], [9.014, 7.648, 24.157], [5.663, 0.9, 18.799], [6.427, 9.396, 23.057], [3.46, 3.736, 18.339], [9.015, 0.645, 24.159], [0.651, 5.892, 20.974], [7.54, 4.143, 22.768], [3.597, 5.771, 20.494], [8.363, 0.196, 18.475], [3.761, 0.647, 24.158], [5.013, 0.646, 22.573], [7.543, 0.644, 22.771], [1.839, 9.695, 18.81], [5.014, 7.645, 22.57], [3.761, 7.649, 24.154], [3.764, 4.148, 24.159], [10.016, 0.705, 20.528], [5.083, 10.404, 15.36], [2.295, 5.13, 15.812], [1.178, 5.901, 23.051], [7.704, 8.74, 19.296], [8.858, 7.042, 19.602], [6.428, 5.895, 23.056], [7.542, 7.647, 22.769], [5.013, 4.146, 22.574], [10.265, 0.647, 22.572], [9.07, 9.394, 20.57], [10.31, 5.9, 24.524], [2.081, 2.548, 19.306], [8.676, 2.181, 20.537], [0.623, 3.833, 18.425], [2.291, 7.652, 22.763], [2.293, 0.65, 22.766], [1.379, 7.726, 18.999], [6.427, 2.393, 23.058], [7.231, 2.106, 19.163], [1.175, 9.401, 23.052], [6.11, 2.266, 20.901], [3.61, 3.811, 16.29], [10.306, 9.401, 24.527], [1.178, 2.4, 23.054], [2.616, 2.4, 24.583], [8.776, 3.216, 18.09], [3.72, 9.324, 20.254], [0.656, 0.974, 18.908], [3.139, 9.201, 17.297], [5.052, 9.396, 24.525], [9.015, 4.145, 24.155], [5.058, 2.396, 24.531], [5.06, 5.9, 24.53], [7.863, 9.396, 24.59], [2.292, 4.149, 22.768], [6.12, 5.893, 20.927], [4.872, 4.27, 20.356], [10.264, 4.146, 22.569], [9.499, 0.347, 16.778], [9.51, 4.463, 20.422], [5.168, 7.468, 15.969], [5.746, 7.668, 17.331], [4.049, 0.243, 10.972], [1.538, 5.9, 13.061], [10.121, 3.485, 17.28], [10.498, 4.363, 13.476], [4.861, 7.096, 18.463], [8.288, 2.908, 13.68], [7.32, 4.825, 16.78], [1.774, 7.177, 16.607], [7.533, 0.396, 13.606], [1.034, 9.589, 20.855], [4.233, 8.64, 13.866], [9.81, 4.704, 16.45], [7.177, 7.099, 17.564], [9.792, 9.929, 12.816], [3.159, 0.874, 18.807], [4.594, 2.408, 11.629], [7.892, 1.62, 15.978], [6.042, 9.158, 17.731], [0.034, 2.198, 16.564]]}, "structure_after_r2SCAN": {"cell_angstrom": [10.5, 10.5, 30.0], "elements": "Si Si O O O O Si Si O Si Si Si O O Si O O O O O Si Si Si O Si Si O O Si Si O Si O O O O O Si Si O O O O O O O O O O O Si O Si O O O Si O O O Si O O O O O O O O Si Si O O O O O Hf Hf Hf O O O Hf O O O O O Hf O Hf O Hf O O O O Hf O O Hf O Hf Hf Hf O O Hf Hf O Hf O O O O O Hf O O O O O Hf Hf Hf O Hf O Hf O O O O O O Hf O O O O O Hf O Hf La O P La La P O O O La La O O La O O O O O O O O", "tags": "1110111010001000001010101001111100010000111001100100101001011110011001011121111112121222212121211222122211121122221211122121211222111122222211211111111111111111111111", "positions_angstrom": [[8.575, 9.526, 13.624], [8.118, 1.059, 9.385], [1.964, 5.732, 9.812], [2.651, 1.291, 7.406], [3.386, 2.691, 14.001], [5.806, 6.816, 12.17], [3.086, 4.567, 10.065], [8.625, 1.405, 6.297], [5.617, 9.308, 12.008], [2.862, 2.906, 7.336], [1.826, 6.92, 8.689], [10.411, 3.842, 6.247], [2.531, 3.934, 11.5], [6.499, 3.457, 7.57], [7.624, 4.631, 7.614], [4.256, 3.054, 6.415], [7.015, 5.874, 6.79], [8.949, 10.359, 5.874], [7.848, 8.219, 13.003], [7.37, 8.236, 5.748], [10.294, 0.493, 11.669], [3.783, 0.12, 7.444], [9.513, 3.242, 12.805], [3.461, 9.398, 6.412], [6.696, 8.159, 11.849], [7.291, 8.768, 8.955], [8.755, 1.414, 7.94], [0.213, 7.74, 11.522], [7.774, 3.894, 10.433], [5.408, 5.34, 11.689], [7.389, 2.382, 9.97], [3.754, 3.301, 12.539], [2.096, 7.242, 5.543], [6.136, 8.044, 8.064], [7.091, 1.838, 5.81], [3.792, 1.359, 16.004], [9.135, 4.276, 7.16], [0.604, 6.722, 6.031], [6.324, 7.329, 6.601], [3.176, 3.6, 8.795], [1.167, 10.353, 11.052], [8.989, 9.382, 15.166], [6.708, 4.453, 11.489], [7.843, 4.937, 9.178], [9.776, 2.42, 5.665], [7.407, 8.044, 10.39], [1.449, 8.322, 9.356], [1.421, 3.504, 6.83], [3.222, 7.095, 7.866], [4.496, 4.736, 12.883], [3.409, 7.758, 6.388], [8.639, 8.682, 7.995], [7.307, 1.565, 14.377], [4.869, 7.239, 5.879], [2.786, 8.391, 11.659], [10.0, 7.893, 5.766], [8.78, 8.806, 6.347], [5.741, 1.937, 14.192], [7.026, 10.352, 9.202], [4.501, 5.307, 10.335], [4.321, 1.067, 14.412], [0.354, 8.941, 16.975], [9.136, 3.818, 11.299], [5.224, 0.85, 7.219], [3.758, 9.966, 8.905], [10.414, 1.918, 12.436], [3.435, 0.202, 13.363], [0.204, 5.249, 5.41], [0.657, 6.54, 7.648], [1.363, 8.687, 10.942], [5.748, 2.313, 6.698], [9.247, 0.59, 10.436], [1.925, 7.074, 14.228], [5.34, 4.359, 15.897], [7.913, 1.791, 24.149], [0.968, 1.704, 20.552], [4.759, 6.887, 20.032], [4.59, 0.185, 20.093], [4.594, -0.402, 16.886], [6.446, 8.419, 20.263], [6.498, 3.384, 18.464], [2.663, 5.296, 24.142], [0.117, 7.143, 20.01], [10.354, 1.794, 24.092], [3.636, 1.949, 20.386], [7.915, 5.29, 24.144], [2.656, 8.795, 24.146], [10.308, 7.047, 22.135], [9.059, 7.043, 23.722], [5.726, 0.378, 18.426], [6.472, 8.791, 22.621], [3.649, 3.208, 18.171], [9.06, 0.04, 23.724], [0.602, 5.296, 20.541], [7.586, 3.538, 22.332], [3.727, 5.244, 20.112], [8.466, -0.264, 18.183], [3.806, 0.042, 23.722], [5.058, 0.041, 22.137], [7.588, 0.039, 22.336], [1.925, 9.095, 18.335], [5.059, 7.04, 22.135], [3.806, 7.044, 23.719], [3.809, 3.543, 23.723], [10.061, 0.166, 20.082], [5.134, 10.115, 15.014], [2.25, 4.706, 15.98], [1.223, 5.296, 22.616], [7.796, 8.195, 18.859], [8.944, 6.475, 19.133], [6.473, 5.29, 22.62], [7.587, 7.042, 22.334], [5.058, 3.542, 22.139], [10.31, 0.042, 22.136], [9.176, 8.802, 20.128], [10.355, 5.295, 24.089], [2.162, 1.996, 18.968], [8.744, 1.662, 20.13], [0.79, 3.356, 18.16], [2.336, 7.046, 22.327], [2.338, 0.046, 22.33], [1.455, 7.132, 18.523], [6.472, 1.788, 22.622], [7.304, 1.58, 18.715], [1.22, 8.796, 22.616], [6.179, 1.706, 20.479], [3.674, 3.492, 16.128], [10.351, 8.796, 24.091], [1.223, 1.794, 22.618], [2.661, 1.795, 24.147], [8.927, 2.854, 17.834], [3.832, 8.729, 19.783], [0.663, 0.462, 18.372], [3.16, 8.769, 16.759], [5.097, 8.791, 24.089], [9.06, 3.54, 23.719], [5.103, 1.791, 24.095], [5.105, 5.295, 24.095], [7.908, 8.792, 24.154], [2.337, 3.544, 22.332], [6.29, 5.269, 20.501], [4.925, 3.671, 19.902], [10.309, 3.54, 22.133], [9.706, 0.02, 16.619], [9.192, 4.082, 20.112], [5.307, 7.163, 15.495], [5.924, 7.213, 16.846], [4.032, 0.138, 10.984], [1.106, 5.942, 12.431], [10.257, 3.148, 17.044], [10.304, 4.422, 13.513], [5.116, 6.6, 18.018], [8.2, 2.842, 13.757], [7.409, 4.256, 16.264], [1.014, 6.484, 16.211], [7.605, 0.302, 13.444], [1.122, 9.016, 20.385], [3.876, 8.331, 13.815], [9.955, 4.461, 16.34], [7.362, 6.635, 16.982], [9.89, 9.915, 12.789], [3.191, 0.307, 18.475], [4.497, 2.336, 11.54], [7.731, 1.44, 15.95], [6.19, 8.695, 17.322], [0.059, 1.927, 16.166]]}, "run_times": ["melt and quench of 2 cells with the learned potential PET-MAD, 64 runs (166 atoms): 2,518 to 6,995 s each on 4 vCPUs (AMD EPYC, Intel Xeon).", "r²SCAN relaxation, 128 runs (166 atoms): 120 to 967 s each on 16 vCPUs (AMD EPYC, Intel Xeon).", "HSE06 single point, 4 runs (166 atoms): 465 to 1,938 s each on 16 vCPUs (AMD EPYC, Intel Xeon)."]}